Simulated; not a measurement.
{"formula": "Fe4CoGa2", "space_group": "R-3m", "property": "vacancy", "of": {"defect": "Ga vacancy", "ends_as": "Fe on Ga's site beside a vacancy of Fe", "charge": 0}, "method": {"name": "r²SCAN supercell, relaxed in a fixed cell", "program": "dft", "known_error": "In 25 pure metals the vacancy's energy was 0.3 eV from the measured one on average and up to 1.1 eV off; no alloy or metallic compound was checked, and of magnetic compounds only two oxides, whose O vacancies were 0.3 and 0.9 eV too high."}, "notes": ["It is in a ferromagnetic supercell of 77 atoms that repeats every 10.3 Å.", "In the compound the chemical potential of Ga is at most its element's, and wherever it is lower, the vacancy costs less by as much.", "The remaining notes are on the crystal's structure and ground state.", "r²SCAN puts the magnetic metals Cr, Fe and Co too low in energy beside many of their compounds, so one that has been made can seem unstable, most of all where that element is among its competing phases.", "r²SCAN can give a metal moments that are too large, or that the real one lacks, and can choose the wrong order."], "values": {"formation_energy_with_its_atom_put_in_its_element_eV": 1.13, "the_same_with_no_atom_moved_eV": 2.54, "element_as": "α-Ga (space group Cmce)", "change_of_net_moment_muB": 1.9}, "structure": {"cell": {"a": 4.099, "c": 17.492}, "sites": [["Fe", "6c", 0, 0, 0.137], ["Fe", "6c", 0, 0, 0.4326], ["Co", "3a", 0, 0, 0], ["Ga", "6c", 0, 0, 0.2812]], "relaxed_in": "r²SCAN", "starting_structure": "a calculated one from the Alexandria database"}, "ground_state": {"method": "r²SCAN", "program": "dft", "energy_above_hull_meV_per_atom": 64, "magnetic_order": "ferromagnetic"}, "notes_on_the_results": {"notes": ["Relaxing moves the nearest atoms: 8 Fe by between 2.37 Å inwards and 0.05 Å outwards; 3 Co by 0.02 Å inwards on average; 3 Ga by 0.06 Å inwards on average. One Fe atom moves into the empty site and leaves its own, so the defect is an antisite beside a vacancy of Fe. The distances that shorten by 0.4 Å or more, to under 3.6 Å, are 2 Fe–Fe from 4.10 to 2.51 Å, 2 Co–Fe from 2.94 to 2.46 Å, 1 Co–Fe from 5.04 to 2.49 Å, 1 Fe–Fe from 4.20 to 2.58 Å, 1 Fe–Fe from 4.78 to 2.92 Å and 2 Fe–Ga from 4.88 to 2.89 Å.", "One Co lies 6.3 Å away, about as far as the supercell reaches, yet its bond to one Ga, which is 4.1 Å from the defect, goes from 2.54 to 2.71 Å. So the distortion may be that of the defect and its copies together, and a lone one's may differ. A learned potential (PET-OMat) gave DFT its first guess. It also pushed the atoms around this vacancy to look for other minima, and the lowest that it reached in that way led DFT to the form that counts. Such a search can miss a still lower one. Also relaxed: the same site from its first guess, 0.90 eV higher (its largest move is Fe's 0.26 Å). That comparison is only on the relaxation's coarser k-points."]}, "run_times": {"this_property": ["The learned potential PET-OMat, relaxations of a supercell with a vacancy (76 atoms, 1 defect position): 34 s on 16 vCPUs (AMD EPYC).", "r²SCAN relaxation in a fixed cell, 2 runs (3×3×3 k-mesh, spin-polarised, 5 steps): 5.2 min (76 atoms) and 9.4 min (77 atoms) on 16 vCPUs.", "r²SCAN relaxation in a fixed cell (76 atoms, 3×3×3 k-mesh, spin-polarised, 6 steps): 16 s on one H100 GPU.", "r²SCAN single point, 2 runs (7 atoms, spin-polarised): 37 s (297 k-points) and 16 min (1,980 k-points) on 4 vCPUs.", "r²SCAN single point (76 atoms, 3×3×3 k-mesh, spin-polarised): 9.0 min on 16 vCPUs (Intel Xeon).", "r²SCAN single point (76 atoms, 180 k-points, spin-polarised): 17 min on 32 vCPUs (Intel Xeon).", "Together these used 16 vCPU-hours and 16 s of an H100.", "Its runs, timed or not, include those on the perfect crystal, but not any shared ones behind its element's energy."]}}